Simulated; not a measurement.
{"formula": "Mg4NiIr", "space_group": "P4/mmm", "property": "electric field gradients and quadrupole couplings", "method": {"name": "r²SCAN", "program": "our DFT code", "known_error": "These runs use our DFT code's usual PAW data, as the ground state did."}, "notes": ["The gradients are for atoms at rest. Vzz is the tensor's principal value of largest size. A coupling is the size of eQVzz/h, for the isotope's tabulated quadrupole moment Q (Stone, IAEA, INDC(NDS)-0833, 2021). A site's number counts its element's sites in the structure's order.", "Spin–orbit coupling is left out, which can move the gradients at and beside Ir. In our tests it moved some heavy elements' by next to nothing, and Bi's in Bi₂Se₃ by over half.", "The gradients are those of the magnetic state, whose order, uneven filling of the orbitals or slight distortion can give a site a gradient or an asymmetry that the structure's symmetry forbids. Where it makes a site's atoms differ, the largest is given. An NQR line leaves out the hyperfine field of that order, which would split it."], "caution": "Some of these results are doubtful; see the notes after them.", "values": {"sites": {"Mg1": {"Vzz_1e21_V_per_m2": 0.95, "asymmetry": 0.0, "isotope": "25Mg", "quadrupole_coupling_size_MHz": 4.59, "highest_NQR_line_MHz": 1.38}, "Mg2": {"Vzz_1e21_V_per_m2": 0.67, "asymmetry": 0.0, "isotope": "25Mg", "quadrupole_coupling_size_MHz": 3.2, "highest_NQR_line_MHz": 0.96}, "Ni": {"Vzz_1e21_V_per_m2": -3.19, "asymmetry": 0.0, "isotope": "61Ni", "quadrupole_coupling_size_MHz": 12.5, "highest_NQR_line_MHz": 6.25}, "Ir": {"Vzz_1e21_V_per_m2": 14.4, "asymmetry": 0.0, "Vzz_axis": "along c", "isotope": "191Ir", "quadrupole_coupling_size_MHz": 284, "highest_NQR_line_MHz": 142}}}, "structure": {"cell": {"a": 3.145, "c": 10.104}, "sites": [["Mg", "2g", 0, 0, 0.3565], ["Mg", "2h", 0.5, 0.5, 0.143], ["Ni", "1a", 0, 0, 0], ["Ir", "1d", 0.5, 0.5, 0.5]], "relaxed_in": "r²SCAN", "starting_structure": "a calculated one from the Alexandria database"}, "ground_state": {"method": "r²SCAN", "program": "our DFT code", "energy_above_hull_meV_per_atom": 74, "magnetic_order": "antiferromagnetic", "kind_of_order_is_decided_in_this_method": false}, "notes_on_the_results": {"notes": ["By Löwdin's projections in our DFT code, Ir's d orbitals hold 8.71 electrons, and dxy + dx²−y² − (dxz + dyz)/2 − dz² is −0.12, with z along the axis of Vzz. These counts move charge from anions to cations, so they compare only between sites with like neighbours, and to about 0.03 electron. A positive imbalance makes Vzz more positive, but uneven p orbitals, which aren't counted, often outweigh it.", "The gradient at Ir is less sure than the known error says.", "The gradient at Ni is less sure than the known error says. In our repeats of gradients over 0.3 × 10²¹ V/m² that passed our other checks, our DFT code's and VASP's sizes differed by over a quarter at 17 of 48 sites of Ni, against 4% of the sites of most other elements.", "At Mg1, Mg2 and Ni, a coarser mesh of k-points may change the gradient by up to a quarter, or by 0.04 × 10²¹ V/m² where it is small.", "The remaining notes are on the crystal's structure and ground state.", "The magnetic order is undecided, since the lowest states are too close to rank with confidence. DFT often gives a metal weak moments that the real one lacks, so this one's may not be real."]}, "run_times": {"this_property": ["Our DFT code, r²SCAN single point with electric field gradients (12 atoms, 900 k-points, spin-polarised): 7.8 min on 4 vCPUs (Intel Xeon).", "Our DFT code, r²SCAN single point with electric field gradients on a coarser k-mesh as a check (12 atoms, 484 k-points, spin-polarised): 1.9 min on 4 vCPUs (Intel Xeon).", "Our DFT code, r²SCAN single point (12 atoms, 484 k-points, spin-polarised): 14 s on 16 vCPUs (AMD EPYC).", "Together these used 43 vCPU-minutes."]}}